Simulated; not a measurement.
{"formula": "Ba3MnO5", "space_group": "I4/mcm", "property": "band gap and magnetic moments under pressure", "method": {"name": "r²SCAN+U (U = 1.7 eV on Mn), from cells of slightly less and more volume with the shape and atoms relaxed, at 0 K", "program": "dft", "known_error": "In our tests of r²SCAN on nine mostly stiff crystals without moments, the gap's dE/d ln V was on average 1.0 eV from the measured one and its dE/dP 7 meV per GPa, though a soft crystal's error per GPa can be many times that, and those tests say nothing of a magnet's slopes."}, "notes": ["The remaining notes are on the crystal's structure and ground state.", "In our tests on oxides, the gap in r²SCAN with a U missed measured ones by 0.5 eV on average, and was about as often too wide as too narrow.", "r²SCAN+U can choose the wrong magnetic order, or give one to a crystal that really has none."], "caution": "Some of these results are doubtful; see the notes after them.", "values": {"gap_slope_with_pressure_meV_per_GPa": -4.3, "gap_slope_with_log_volume_eV": 0.34, "least_direct_gap_slope_with_log_volume_eV": 0.51, "log_moment_slope_with_log_volume": 0.17, "hydrostatic_bulk_modulus_GPa": 78.7}, "structure": {"cell": {"a": 7.225, "c": 11.944}, "sites": [["Ba", "4a", 0, 0, 0.25], ["Ba", "8h", 0.1776, 0.6776, 0], ["Mn", "4b", 0, 0.5, 0.25], ["O", "4c", 0, 0, 0], ["O", "16l", 0.1305, 0.6305, 0.3481]], "relaxed_in": "r²SCAN+U (U = 1.7 eV on Mn)", "starting_structure": "a calculated one from the Materials Project"}, "ground_state": {"method": "r²SCAN+U", "program": "dft", "energy_above_hull_meV_per_atom": 52, "band_gap_eV": 1.36, "magnetic_order": "antiferromagnetic"}, "notes_on_the_results": {"notes": ["With 2% less and more volume (steps of 0.02 in ln V), and the shape and atoms relaxed, in the same magnetic order, the pressure changes by +1.65 and −1.50 GPa, which is a bulk modulus of 78.7 GPa. Each 1% of volume changes a by 0.40% and c by 0.20%.", "The r²SCAN+U gap changes by −7 meV when squeezed and by +7 meV when stretched, so dE/d ln V is 0.34 eV and dE/dP is −4.3 meV per GPa.", "The least direct gap changes by −10 meV when squeezed and by +10 meV when stretched, so its dE/d ln V is 0.51 eV and its dE/dP is −6.5 meV per GPa.", "The integral of the spin density's size, which is 0.37 μB per atom, changes by −0.34% when squeezed and by +0.34% when stretched, so d ln m/d ln V is 0.17.", "A slope of under 1 eV in the volume is within the method's error, so even its sign is unsure."]}, "run_times": {"this_property": ["r²SCAN+U relaxation in a fixed cell, 5 runs (18 atoms, 5×5×5 k-mesh, spin-polarised): from 16 s (1 step) to 29 s (3 steps) on 16 vCPUs (AMD EPYC), summing to 1.8 min.", "r²SCAN+U single point with band energies, 3 runs (18 atoms, 5×5×5 k-mesh, bands at 33 k-points, spin-polarised): 19 to 20 s each on 16 vCPUs (AMD EPYC), summing to 59 s.", "Together these used 45 vCPU-minutes."]}}